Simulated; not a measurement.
{"formula": "Na4PtSc3O8", "space_group": "C2/m", "property": "band gap", "method": {"name": "HSE06, without phonons or spin–orbit coupling", "program": "dft", "known_error": "In our one test on a magnet of a 4d or 5d metal HSE06's gap was about 2 eV wider than the measured one, and in 44 magnetic insulators of 3d metals it missed by 0.7 eV on average."}, "notes": ["Spin–orbit coupling, which is left out, may change this gap.", "The remaining notes are on the crystal's structure and ground state.", "The magnetic orders were compared without spin–orbit coupling, which is strong on Pt, and can change which is lowest.", "r²SCAN can choose the wrong magnetic order, or give one to a crystal that really has none."], "structure": {"cell": {"a": 11.085, "b": 6.206, "c": 6.468, "beta": 123.06}, "sites": [["Na", "2a", 0, 0, 0], ["Na", "2b", 0, 0.5, 0], ["Na", "4e", 0.25, 0.25, 0], ["Pt", "2c", 0, 0, 0.5], ["Sc", "2d", 0, 0.5, 0.5], ["Sc", "4f", 0.25, 0.25, 0.5], ["O", "4i", 0.2601, 0, 0.7272], ["O", "4i", 0.27, 0, 0.2972], ["O", "8j", 0.0167, 0.2452, 0.2962]], "relaxed_in": "r²SCAN", "starting_structure": "a calculated one from the Alexandria database"}, "values": {"band_gap_eV": 2.39, "gap_type": null, "least_direct_gap_eV": null, "band_gap_with_spin_orbit_eV": null, "sizes_of_the_largest_moments_within_atomic_spheres_μB": {"Pt": 0.49, "O": 0.18}}, "ground_state": {"method": "r²SCAN", "program": "dft", "energy_above_hull_meV_per_atom": 69, "band_gap_eV": 1.22, "band_gap_with_spin_orbit_eV": 1.17, "magnetic_order": "antiferromagnetic"}, "notes_on_the_results": {"notes": ["Whether the gap is direct is left open, since the calculated cell, of 32 atoms, is nearly 8 copies of a smaller one, whose bands it folds together.", "HSE06 with spin–orbit coupling isn't set up here for magnets. The change that the coupling makes in r²SCAN would leave a gap of 2.33 eV, but what it does to this partly filled shell there needn't hold in HSE06."]}, "run_times": {"this_property": ["HSE06 single point with band energies (32 atoms, 24 k-points, bands at 4 k-points, spin-polarised): 2.5 min on 16 vCPUs (Intel Xeon)."]}}